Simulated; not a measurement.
{"material": "amorphous SiO₂/largely crystalline HfO₂ with an oxide layer of 50% V and 50% Zr", "family": "dipole layers between amorphous silica and largely crystalline hafnia", "design": {"dopant": "V", "codopant": "Zr", "share": 50}, "added_cations_1e14_per_cm2": {"V": 3.63, "Zr": 3.63}, "method": "Learned potentials made this structure. NEP89 quenched the two films, and PET-MAD relaxed them, and then, with every mass set to 25 u, melted the middle of the stack at 5000 K, held it at 3200 K for 4.5 ps, cooled it to 1400 K in 9 ps and then to 100 K, and relaxed it. r²SCAN at 500 eV (PAW, Γ point, dipole correction) then relaxed it for up to 12 steps, towards 0.12 eV/Å. Atoms tagged 0 stayed where the potentials put them, and those tagged 2 moved as one body. The undoped stacks' and crystalline oxides' values were calculated beforehand in the DFT code, with the same PAW files. A threshold shift is the vacuum step of a blank, which is the same stack with a layer of HfO₂, less this stack's.", "check_against_measurements": "This method missed its check: for six elements, differences between mean shifts were 0.32 V off, where 0.25 was allowed and predicting no change gives 0.44. That supports a large change's direction, and not its size. The other quantities are unchecked. No measured shift was compared for V. No measured shift was compared for Zr.", "limits": "There is no silicon channel, gate metal or fixed charge, and the layer was put at the interface by hand. The potentials have no explicit long-range electrostatics. PET-MAD's energies favour large dipoles more than r²SCAN's do, so it probably exaggerates differences between layers. The slab's free faces can set its gap. The melt's height is fixed by an assumed volume for each oxide, which the added thickness mostly repeats.", "note": "This is one small glass. Its step scatters from glass to glass by 0.6 to 1.2 V, depending on the layer, so only the mean of many is a prediction. A state's shares are as the DFT code divides it among the atoms, and another division would give other shares.", "zero_of_the_shifts": "The blank only adds HfO₂ to HfO₂, which should shift nothing, yet its vacuum step lies 0.26 ± 0.05 V from that of the stack with no layer, for an unknown cause. So the zero of these shifts is unsure by about that much, and those from the blank were mostly more negative than the measured ones. This layer's mean shift is negative from the blank and positive from the stack with no layer, so the calculation doesn't show which way it moves a threshold.", "threshold_shift_of_all_cells_V": {"mean": -0.211, "standard_error": 0.069, "cells": 127, "mean_from_the_stack_with_no_layer": 0.052}, "r2SCAN": {"vacuum_step_hafnia_less_silica_eV": -2.143, "slab_gap_eV": 1.125, "highest_filled_state_shares": {"O": 0.93, "Si": 0.07, "Hf": 0.0, "V": 0.0, "Zr": 0.0}, "lowest_empty_state_shares": {"O": 0.23, "Si": 0.01, "Hf": 0.01, "V": 0.74, "Zr": 0.0}, "threshold_shift_V": 1.127, "largest_force_left_eV_per_angstrom": 0.069, "dopants": {"V": {"effective_coordination_number": 3.82, "oxygen_bond_angstrom": 1.719, "share_of_its_oxygens_on_Si": 0.19, "share_of_its_oxygens_on_Hf": 0.56}, "Zr": {"effective_coordination_number": 5.23, "oxygen_bond_angstrom": 2.101, "share_of_its_oxygens_on_Si": 0.17, "share_of_its_oxygens_on_Hf": 0.74}}, "Si_O_Si_bridges": 42, "oxygens_on_one_Si": 11, "O_O_bonds": 0}, "structure_from_the_learned_potentials": {"cell_angstrom": [10.5, 10.5, 30.0], "elements": "O Si O O O Si Si Si Si O O Si O O O O Si O O O O O O Si O Si O O O O O Si O O O O Si O O Si O O Si O Si Si O O O Si Si Si Si O Si Si O Si O O O Si Si O O O O O O O O O O Hf O O O Hf Hf Hf O O O Hf O O O O Hf Hf Hf Hf O Hf Hf O O O O O Hf Hf O O O Hf Hf Hf O O O O O O O Hf O O O O O O O Hf O O Hf Hf Hf O O Hf O O O O Hf O O O O O O Hf O O O V Zr Zr V O O O O V O O O O V O Zr O O O O O O Zr", "tags": "10011101111111000001100011010111011110101011100001010001110100000111000122221112212121111111212211222121222122221112111221121212211122112211221211111111111111111111111111", "positions_angstrom": [[6.598, 7.015, 14.101], [4.524, 10.298, 6.048], [1.972, 4.996, 6.594], [3.257, 10.4, 10.091], [3.596, 6.133, 10.778], [0.165, 0.937, 12.705], [3.104, 3.962, 7.164], [10.446, 6.42, 12.31], [6.142, 7.629, 8.623], [1.162, 8.773, 10.064], [2.8, 0.493, 18.378], [3.102, 6.971, 12.1], [1.206, 10.417, 11.984], [10.414, 4.792, 12.38], [4.598, 0.019, 7.686], [3.506, 0.895, 5.385], [0.924, 6.164, 7.059], [7.426, 4.479, 6.441], [9.435, 8.549, 8.758], [2.105, 4.062, 11.082], [7.046, 6.612, 9.487], [1.912, 10.171, 6.99], [0.801, 6.593, 8.628], [9.848, 1.529, 6.392], [1.542, 6.734, 12.449], [1.776, 3.564, 15.374], [3.828, 8.836, 5.824], [9.197, 1.191, 12.072], [4.62, 3.964, 6.497], [2.472, 2.108, 15.635], [5.92, 7.401, 7.141], [0.076, 7.695, 9.573], [3.237, 8.404, 8.342], [6.774, 2.004, 11.155], [9.528, 7.102, 13.438], [9.158, 5.916, 16.11], [2.18, 9.565, 11.028], [7.57, 10.186, 7.641], [6.902, 1.661, 14.351], [2.565, 8.672, 6.868], [3.179, 8.564, 11.821], [9.697, 3.078, 6.799], [6.081, 3.437, 11.507], [5.162, 5.268, 15.424], [5.111, 6.642, 14.542], [2.15, 1.126, 6.268], [9.974, 0.565, 7.705], [9.91, 5.659, 6.675], [6.497, 2.114, 7.028], [3.417, 4.583, 10.275], [7.138, 0.727, 6.458], [7.852, 0.791, 11.303], [8.919, 4.444, 7.147], [8.658, 4.427, 8.766], [4.135, 9.626, 8.971], [7.284, 4.987, 9.464], [5.479, 8.809, 9.525], [1.258, 3.876, 12.462], [6.092, 4.233, 8.643], [4.069, 6.546, 13.312], [2.488, 2.455, 7.164], [8.942, 10.105, 8.524], [6.124, 3.7, 7.1], [1.508, 7.546, 6.385], [8.492, 1.073, 5.613], [7.152, 4.547, 11.004], [8.428, 0.189, 9.934], [9.934, 6.945, 10.849], [3.309, 4.565, 8.629], [6.03, 0.002, 5.512], [0.724, 1.404, 5.535], [4.641, 3.64, 10.804], [3.654, 2.704, 22.797], [5.404, 3.82, 23.078], [0.157, 5.23, 22.597], [5.397, 5.191, 24.547], [1.31, 6.686, 20.327], [6.802, 0.305, 20.533], [7.227, 4.796, 20.276], [7.157, 1.237, 24.188], [7.154, 10.481, 22.606], [8.624, 1.172, 20.618], [1.903, 10.441, 24.56], [3.871, 1.272, 16.779], [7.151, 7.954, 22.789], [4.136, 6.808, 17.543], [5.835, 3.668, 13.108], [5.12, 2.874, 16.055], [9.325, 0.114, 15.79], [3.633, 10.358, 20.431], [7.847, 7.724, 19.287], [0.116, 5.052, 20.213], [3.642, 5.231, 22.597], [3.644, 3.141, 20.21], [8.907, 3.819, 23.081], [8.9, 5.194, 24.548], [1.696, 3.854, 20.909], [5.457, 3.859, 20.921], [8.909, 10.442, 24.558], [5.404, 10.442, 24.561], [5.401, 9.072, 23.088], [3.185, 7.038, 19.417], [3.651, 10.48, 22.604], [2.091, 9.021, 20.937], [0.156, 2.704, 22.799], [3.647, 6.482, 24.182], [1.904, 3.822, 23.085], [0.192, 8.428, 20.386], [0.156, 10.482, 22.6], [0.15, 7.956, 22.792], [5.408, 2.384, 24.608], [1.896, 7.634, 24.612], [9.213, 3.672, 20.944], [2.526, 4.639, 16.381], [4.169, 8.797, 19.071], [3.655, 1.235, 24.188], [8.762, 1.789, 16.662], [9.826, 7.933, 18.642], [0.373, 2.328, 18.809], [1.907, 2.384, 24.615], [5.402, 7.632, 24.61], [1.619, 7.299, 15.524], [5.401, 9.43, 21.111], [7.149, 6.485, 24.177], [2.334, 1.469, 20.659], [7.147, 5.23, 22.593], [0.124, 6.944, 17.049], [8.902, 9.072, 23.084], [0.156, 1.233, 24.188], [4.587, 7.888, 15.491], [0.31, 10.396, 19.66], [4.233, 4.673, 17.21], [7.158, 2.705, 22.794], [8.897, 7.634, 24.609], [8.881, 6.179, 20.355], [10.493, 5.14, 18.212], [1.9, 9.072, 23.085], [3.65, 7.955, 22.798], [5.442, 0.07, 16.842], [3.906, 2.819, 18.207], [1.901, 5.192, 24.559], [8.905, 2.385, 24.615], [8.814, 8.868, 20.939], [0.15, 6.486, 24.182], [2.948, 9.582, 16.314], [5.077, 1.335, 20.206], [7.03, 10.201, 12.211], [6.245, 3.284, 14.781], [8.336, 7.402, 14.995], [10.434, 1.776, 20.817], [2.899, 7.948, 16.366], [7.21, 7.65, 17.281], [0.228, 3.559, 15.77], [10.359, 0.463, 14.209], [6.35, 6.481, 19.722], [6.546, 0.008, 13.888], [7.645, 9.568, 14.957], [0.882, 2.338, 12.563], [9.699, 8.542, 16.083], [7.708, 4.117, 18.491], [1.068, 0.793, 18.402], [3.594, 5.066, 19.249], [9.09, 3.785, 16.948], [2.059, 4.137, 13.86], [4.99, 10.268, 14.052], [6.936, 9.546, 18.995], [0.5, 0.197, 16.987], [7.608, 3.968, 15.371], [1.898, 7.659, 17.989], [5.547, 8.728, 17.469]]}, "structure_after_r2SCAN": {"cell_angstrom": [10.5, 10.5, 30.0], "elements": "O Si O O O Si Si Si Si O O Si O O O O Si O O O O O O Si O Si O O O O O Si O O O O Si O O Si O O Si O Si Si O O O Si Si Si Si O Si Si O Si O O O Si Si O O O O O O O O O O Hf O O O Hf Hf Hf O O O Hf O O O O Hf Hf Hf Hf O Hf Hf O O O O O Hf Hf O O O Hf Hf Hf O O O O O O O Hf O O O O O O O Hf O O Hf Hf Hf O O Hf O O O O Hf O O O O O O Hf O O O V Zr Zr V O O O O V O O O O V O Zr O O O O O O Zr", "tags": "10011101111111000001100011010111011110101011100001010001110100000111000122221112212121111111212211222121222122221112111221121212211122112211221211111111111111111111111111", "positions_angstrom": [[6.856, 6.848, 13.99], [4.524, 10.298, 6.048], [1.972, 4.996, 6.594], [3.264, 10.408, 10.084], [3.71, 6.098, 10.738], [0.249, 0.953, 12.661], [3.104, 3.962, 7.164], [10.579, 6.374, 12.293], [6.162, 7.665, 8.614], [1.175, 8.764, 10.062], [3.134, 0.346, 18.263], [3.23, 6.94, 12.056], [1.264, 10.406, 11.963], [10.533, 4.749, 12.413], [4.598, 0.019, 7.686], [3.506, 0.895, 5.385], [0.924, 6.164, 7.059], [7.426, 4.479, 6.441], [9.435, 8.549, 8.758], [2.167, 4.034, 11.051], [7.046, 6.619, 9.467], [1.912, 10.171, 6.99], [0.801, 6.593, 8.628], [9.848, 1.529, 6.392], [1.683, 6.652, 12.411], [2.071, 3.457, 15.286], [3.828, 8.836, 5.824], [9.332, 1.323, 11.972], [4.62, 3.964, 6.497], [2.831, 2.023, 15.491], [5.972, 7.49, 7.123], [0.084, 7.694, 9.571], [3.237, 8.404, 8.342], [6.833, 1.983, 11.14], [9.726, 7.089, 13.444], [9.455, 5.797, 16.009], [2.217, 9.54, 11.011], [7.57, 10.186, 7.641], [6.959, 1.631, 14.339], [2.565, 8.672, 6.868], [3.235, 8.536, 11.783], [9.697, 3.078, 6.799], [6.139, 3.412, 11.474], [5.389, 5.117, 15.279], [5.356, 6.525, 14.416], [2.15, 1.126, 6.268], [9.974, 0.565, 7.705], [9.91, 5.659, 6.675], [6.497, 2.114, 7.028], [3.48, 4.552, 10.255], [7.138, 0.727, 6.458], [7.957, 0.822, 11.31], [8.919, 4.444, 7.147], [8.658, 4.427, 8.766], [4.135, 9.626, 8.971], [7.287, 5.0, 9.446], [5.477, 8.817, 9.536], [1.394, 3.854, 12.467], [6.092, 4.233, 8.643], [4.252, 6.527, 13.238], [2.488, 2.455, 7.164], [8.942, 10.105, 8.524], [6.124, 3.7, 7.1], [1.508, 7.546, 6.385], [8.492, 1.073, 5.613], [7.178, 4.551, 10.985], [8.455, 0.171, 9.941], [10.007, 6.905, 10.859], [3.309, 4.565, 8.629], [6.03, 0.002, 5.512], [0.724, 1.404, 5.535], [4.689, 3.588, 10.791], [4.031, 2.54, 22.659], [5.781, 3.656, 22.941], [0.534, 5.067, 22.459], [5.774, 5.027, 24.41], [1.649, 6.512, 20.2], [7.174, 0.152, 20.392], [7.582, 4.666, 20.174], [7.534, 1.074, 24.05], [7.532, 10.317, 22.468], [9.008, 0.999, 20.51], [2.28, 10.277, 24.422], [4.186, 1.171, 16.673], [7.529, 7.791, 22.651], [4.417, 6.666, 17.445], [5.946, 3.631, 13.081], [5.442, 2.825, 16.115], [9.533, -0.009, 15.777], [4.003, 10.216, 20.295], [8.196, 7.575, 19.166], [0.466, 4.88, 20.06], [4.02, 5.067, 22.459], [3.988, 3.002, 20.123], [9.285, 3.655, 22.944], [9.278, 5.03, 24.411], [2.044, 3.685, 20.78], [5.83, 3.704, 20.795], [9.287, 10.278, 24.42], [5.782, 10.278, 24.424], [5.779, 8.908, 22.951], [3.514, 6.926, 19.322], [4.028, 10.316, 22.467], [2.49, 8.826, 20.781], [0.534, 2.54, 22.661], [4.025, 6.318, 24.044], [2.282, 3.658, 22.947], [0.552, 8.263, 20.242], [0.533, 10.318, 22.463], [0.528, 7.792, 22.654], [5.785, 2.22, 24.47], [2.274, 7.471, 24.474], [9.579, 3.509, 20.817], [2.786, 4.519, 16.334], [4.527, 8.673, 18.922], [4.033, 1.071, 24.05], [9.009, 1.676, 16.636], [10.161, 7.753, 18.524], [0.733, 2.18, 18.702], [2.284, 2.22, 24.477], [5.779, 7.468, 24.472], [1.946, 7.177, 15.421], [5.782, 9.275, 20.967], [7.526, 6.321, 24.04], [2.684, 1.298, 20.555], [7.524, 5.066, 22.455], [0.448, 6.802, 16.902], [9.28, 8.908, 22.947], [0.534, 1.069, 24.051], [4.912, 7.752, 15.426], [0.674, 10.225, 19.512], [4.493, 4.539, 17.153], [7.536, 2.541, 22.656], [9.275, 7.47, 24.471], [9.245, 6.024, 20.235], [10.83, 4.997, 18.068], [2.277, 8.908, 22.947], [4.027, 7.791, 22.66], [5.762, -0.009, 16.772], [4.134, 2.687, 18.134], [2.278, 5.028, 24.421], [9.283, 2.221, 24.477], [9.176, 8.705, 20.802], [0.527, 6.322, 24.044], [3.287, 9.461, 16.218], [5.445, 1.189, 20.065], [7.242, 10.211, 12.277], [6.427, 3.336, 14.747], [8.529, 7.31, 15.001], [10.821, 1.613, 20.696], [3.213, 7.828, 16.292], [7.513, 7.483, 17.148], [0.527, 3.376, 15.686], [10.37, 0.395, 14.119], [6.705, 6.345, 19.626], [6.706, -0.039, 13.939], [7.808, 9.486, 15.0], [1.05, 2.315, 12.658], [9.979, 8.43, 16.027], [8.056, 4.011, 18.382], [1.408, 0.65, 18.259], [3.944, 4.949, 19.187], [9.382, 3.674, 16.825], [2.291, 4.132, 13.806], [5.156, 10.145, 14.047], [7.311, 9.402, 18.84], [0.823, 0.13, 16.821], [7.881, 3.894, 15.244], [2.208, 7.567, 17.898], [5.874, 8.626, 17.332]]}, "run_times": ["melt and quench of 2 cells with the learned potential PET-MAD, 64 runs (170 atoms): 2,926 to 6,431 s each on 4 vCPUs (AMD EPYC, Intel Xeon).", "r²SCAN relaxation, 128 runs (170 atoms): 110 to 1,240 s each on 16 vCPUs (AMD EPYC, Intel Xeon).", "HSE06 single point, 3 runs (170 atoms): 637 to 2,384 s each on 16 vCPUs (AMD EPYC, Intel Xeon)."]}